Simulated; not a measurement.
{"formula": "Y3PdAl3", "space_group": "C2/m", "property": "relaxed structure and formation energy", "method": {"name": "r²SCAN", "program": "dft", "known_error": "On alloys and other crystals with few anions or none in our tests, it missed measured formation enthalpies by 0.05 eV per atom and volumes by 1.5% on average. Its competing phases and elements may have used any of our builds. Put on one zero, their energies agreed within 0.13 meV per atom in nine of ten, but about one magnetic run in fifty ended in another state."}, "notes": ["A learned potential took the relaxation's first steps, and DFT finished it. No distortion of lower symmetry was looked for, except any that an order of spins or orbitals brings, so the crystal may be unstable against one.", "The hull is built from a list of measured and predicted phases of these elements, in the same method. Most of those were relaxed by a learned potential and then loosely by DFT, which in a few left the potential's cell as it was.", "In our tests the cohesive energies of 22 transition metals missed by 0.4 eV per atom on average, and a compound carries its elements' errors in proportion.", "The states at the Fermi level are averaged over about 0.1 eV.", "A label such as Y1 counts that element's sites, in the structure's order.", "The formation energy is relative to hcp Y (ferromagnetic in r²SCAN, unlike the real metal; the moments lower that metal by about 40 meV per Y atom), fcc Pd (ferromagnetic in r²SCAN, unlike the real metal; the moments lower that metal by about 10 meV per Pd atom) and fcc Al.", "Our list of phases has no other structure of this formula, so none was compared."], "caution": "Some of these results are doubtful; see the notes after them.", "values": {"formation_energy_eV_per_atom": -0.631, "energy_above_hull_meV_per_atom": 35, "cohesive_energy_eV_per_atom": 4.52, "band_gap_eV": 0.0, "states_at_fermi_level_per_eV_per_atom": 0.66, "unenhanced_sommerfeld_coefficient_mJ_per_K2_per_mol_of_atoms": 1.57, "density_g_per_cm3": 4.65, "volume_Å3_per_atom": 23.15, "magnetic_order": "ferromagnetic", "kind_of_order_is_decided_in_this_method": false, "net_moment_μB_per_formula_unit": 0.65, "dimensions_of_bonding": 3, "is_polar": false, "nearest_neighbours_Å": {"Pd–Al": 2.52, "Al–Al": 2.62, "Y–Al": 3.05}, "neighbours": {"Y1": "7 Al at 3.05 to 3.48 Å, 4 Pd (1 at 3.16, 1 at 3.20 and 2 at 3.23 Å) and 4 Y (1 at 3.62, 1 at 3.75 and 2 at 3.78 Å)", "Y2": "7 Al at 3.13 to 3.20 Å and 6 Y at 3.65 to 3.91 Å", "Y3": "6 Al at 3.09 to 3.25 Å, 2 Pd at 3.34 Å and 6 Y at 3.65 to 3.87 Å", "Pd": "4 Al (2 at 2.52, 1 at 2.57 and 1 at 2.63 Å) and 6 Y at 3.16 to 3.34 Å", "Al1": "3 Pd (2 at 2.52 and 1 at 2.57 Å), 1 Al at 2.86 Å and 5 Y (1 at 3.09, 2 at 3.11 and 2 at 3.28 Å)", "Al2": "2 Al at 2.62 and 2.66 Å (108° apart) and 7 Y at 3.10 to 3.20 Å", "Al3": "1 Pd at 2.63 Å, 1 Al at 2.66 Å (Pd–Al–Al 113°) and 7 Y at 3.05 to 3.25 Å"}, "shortest_distances_of_other_pairs_Å": {"Pd–Pd": 3.45}, "lowest_mixture_of_other_formulas": [{"formula": "YAl", "space_group": "Pbcm", "share_of_atoms": 0.571, "formation_energy_eV_per_atom": -0.479, "structure_is_by_analogy": true}, {"formula": "YPdAl", "space_group": "Pnma", "share_of_atoms": 0.429, "formation_energy_eV_per_atom": -0.916, "structure_is_from": "the Materials Project"}], "energy_above_that_mixture_meV_per_atom": 35}, "structure": {"cell": {"a": 10.956, "b": 4.415, "c": 14.304, "beta": 110.43}, "sites": [["Y", "4i", 0.0226, 0, 0.3804], ["Y", "4i", 0.1029, 0, 0.9211], ["Y", "4i", 0.2433, 0, 0.2303], ["Pd", "4i", 0.2524, 0, 0.5934], ["Al", "4i", 0.3608, 0, 0.4606], ["Al", "4i", 0.3918, 0, 0.9225], ["Al", "4i", 0.4559, 0, 0.7598]], "relaxed_in": "r²SCAN", "before_relaxation": {"source": "a calculated one from the Alexandria database", "space_group": "C2/m", "cell": {"a": 10.906, "b": 4.419, "c": 14.409, "beta": 110.21}, "sites": [["Y", "4i", 0.0221, 0, 0.38], ["Y", "4i", 0.1046, 0, 0.9229], ["Y", "4i", 0.2415, 0, 0.2317], ["Pd", "4i", 0.2538, 0, 0.6021], ["Al", "4i", 0.3592, 0, 0.4622], ["Al", "4i", 0.3921, 0, 0.923], ["Al", "4i", 0.4627, 0, 0.7637]]}}, "notes_on_the_results": {"notes": ["The relaxed crystal is itself among the listed phases, one from Alexandria.", "The magnetic order is undecided, since the lowest states are too close to rank with confidence. DFT often gives a metal weak moments that the real one lacks, so this one's may not be real."]}, "run_times": {"relaxation_and_ground_state": ["The learned potential PET-MAD, first guess at the structure, which DFT may not use (14 atoms): 15 s on 4 vCPUs (AMD EPYC).", "r²SCAN single point, 2 runs (14 atoms): 12 s (120 k-points, light settings) and 32 s (36 k-points, spin-polarised) on 4 vCPUs (AMD EPYC).", "r²SCAN single point, 10 runs: from 13 s (14 atoms, 120 k-points, spin-polarised, light settings) to 58 s (28 atoms, 60 k-points, spin-polarised, light settings) on 16 vCPUs (AMD EPYC), summing to 5.0 min.", "r²SCAN relaxation, 2 runs (14 atoms, 144 k-points): 16 s (7 steps) and 61 s (spin-polarised, 8 steps) on 16 vCPUs (AMD EPYC).", "r²SCAN single point with band energies (14 atoms, 288 k-points, bands at 232 k-points, spin-polarised): 38 s on 16 vCPUs (AMD EPYC).", "Together these used 1.9 vCPU-hours."]}}